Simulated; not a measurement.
{"formula": "Li2MnSiO4", "space_group": "Pc", "property": "effective masses", "method": {"name": "r²SCAN+U without spin–orbit coupling or phonons, as the bare bands' conductivity masses, averaged over each edge's carriers at 300 K", "program": "The DFT code and BoltzTraP2 26.3.1"}, "notes": ["A carrier's mass is the harmonic mean over directions.", "The distance to the next band is the least at one k-point, among the states within 0.1 eV of the edge.", "The moments are held in their order, which a real crystal may have lost at 300 K. Another order, even of nearly the same energy, can halve or double a heavy mass.", "These masses can depend strongly on the U, and with the same U two codes differed by a quarter in one of our tests. Real carriers in such a crystal may hop as small polarons, which are left out.", "The remaining notes are on the crystal's structure and ground state.", "In our tests on oxides of divalent Mn or Ni, the gap in r²SCAN with a U was mostly too narrow, by up to 1.8 eV.", "r²SCAN+U can choose the wrong magnetic order, or give one to a crystal that really has none."], "caution": "Some of these results are doubtful; see the notes after them.", "structure": {"cell": {"a": 4.995, "b": 5.44, "c": 8.005, "beta": 128.49}, "sites": [["Li", "2a", 0, 0.1521, 0], ["Li", "2a", 0.2518, 0.317, 0.7523], ["Mn", "2a", 0.7469, 0.3353, 0.2455], ["Si", "2a", 0.4947, 0.1694, 0.5008], ["O", "2a", 0.1732, 0.1722, 0.5067], ["O", "2a", 0.3752, 0.3209, 0.286], ["O", "2a", 0.5986, 0.1134, 0.9939], ["O", "2a", 0.8241, 0.3042, 0.717]], "relaxed_in": "r²SCAN+U (U = 1.7 eV on Mn)", "starting_structure": "a calculated one from the Materials Cloud three-dimensional crystals database, as copied in the data set Massive Atomic Diversity"}, "values": {"electron_mass_mₑ": 0.52, "electron_masses_by_direction_mₑ": {"along b": 0.5, "at 19° from a": 0.52, "at 19° from the normal to the ab plane": 0.54}, "electron_density_of_states_mass_mₑ": 0.51, "effective_density_of_conduction_states_at_300_K_per_cm3": 9.2e+18, "distance_to_the_next_conduction_band_of_its_spin_eV": 1.42, "hole_mass_mₑ": 15, "hole_masses_by_direction_mₑ": {"at 6° from c": 8.6, "at 6° from the normal to the bc plane": 22, "along b": 27}, "hole_density_of_states_mass_mₑ": 13, "effective_density_of_valence_states_at_300_K_per_cm3": 1.2e+21, "distance_to_the_next_valence_band_of_its_spin_eV": 0.0}, "ground_state": {"method": "r²SCAN+U", "program": "dft", "energy_above_hull_meV_per_atom": 7, "magnetic_order": "antiferromagnetic"}, "notes_on_the_results": {"notes": ["The magnetic cell is twice as large as the crystal's primitive cell. That folds the bands, so the next band can be the same one, brought from another wavevector.", "The remaining notes are on the crystal's structure and ground state.", "The crystal lies 7 meV per atom above another structure of this formula, a measured one (COD 2236685) in space group Pmn2_1."], "on_the_method": {"known_error": "We have no test on magnets or on bands as narrow as its holes', whose masses depend strongly on the functional and the U, and whose real carriers often hop as small polarons."}}, "run_times": {"this_property": ["r²SCAN+U single point with band energies, 6 runs (32 atoms, 5×5×5 k-mesh, spin-polarised): from 27 s (bands at 1 k-point) to 2.3 min (bands at 320 k-points) on 16 vCPUs (AMD EPYC), summing to 8.8 min.", "BoltzTraP2, band interpolation and Boltzmann transport (32 atoms, 14 bands, 416 irreducible k-points): 6 s on 4 vCPUs (AMD EPYC).", "Together these used 2.3 vCPU-hours."]}}